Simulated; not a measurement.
{"formula": "Rb8Co3O8", "space_group": "C2/m", "property": "relaxed structure and formation energy", "method": {"name": "r²SCAN+U (U = 2.3 eV on Co)", "program": "dft", "known_error": "On oxides and halides with a U in our tests, it missed measured formation enthalpies by 0.03 eV per atom and volumes by 1% on average. Its competing phases and elements may have used any of our builds. Put on one zero, their energies agreed within 0.13 meV per atom in nine of ten, but about one magnetic run in fifty ended in another state."}, "notes": ["A learned potential took the relaxation's first steps, and DFT finished it. No distortion of lower symmetry was looked for, except any that an order of spins or orbitals brings, so the crystal may be unstable against one.", "The hull is built from a list of measured and predicted phases of these elements, in the same method. Most of those were relaxed by a learned potential and then loosely by DFT, which in a few left the potential's cell as it was.", "The energies of the metals with a U, and of O₂, F₂ and Cl₂, each have a shift that is fitted to measured formation enthalpies.", "A label such as Rb1 counts that element's sites, in the structure's order.", "The formation energy is relative to bcc Rb, Co's fitted energy and O₂'s fitted energy.", "Our list of phases has no other structure of this formula, so none was compared.", "In our tests on oxides, the gap in r²SCAN with a U missed measured ones by 0.5 eV on average, and was about as often too wide as too narrow.", "r²SCAN+U can choose the wrong magnetic order, or give one to a crystal that really has none."], "caution": "Some of these results are doubtful; see the notes after them.", "structure": {"cell": {"a": 20.187, "b": 5.692, "c": 8.159, "beta": 107.56}, "sites": [["Rb", "4i", 0.1065, 0, 0.4496], ["Rb", "4i", 0.1708, 0, 0.963], ["Rb", "4i", 0.3037, 0, 0.7081], ["Rb", "4i", 0.472, 0, 0.2593], ["Co", "2a", 0, 0, 0], ["Co", "4i", 0.3124, 0, 0.3029], ["O", "4i", 0.0197, 0, 0.81], ["O", "4i", 0.2285, 0, 0.3292], ["O", "4i", 0.322, 0, 0.095], ["O", "4i", 0.388, 0, 0.4846]], "relaxed_in": "r²SCAN+U (U = 2.3 eV on Co)", "before_relaxation": {"source": "a calculated one from the Alexandria database", "space_group": "C2/m", "cell": {"a": 20.588, "b": 5.723, "c": 8.402, "beta": 108.17}, "sites": [["Rb", "4i", 0.1063, 0, 0.4423], ["Rb", "4i", 0.1714, 0, 0.9656], ["Rb", "4i", 0.3021, 0, 0.6998], ["Rb", "4i", 0.47, 0, 0.2583], ["Co", "2a", 0, 0, 0], ["Co", "4i", 0.3127, 0, 0.3039], ["O", "4i", 0.0186, 0, 0.8144], ["O", "4i", 0.2298, 0, 0.3279], ["O", "4i", 0.3223, 0, 0.1015], ["O", "4i", 0.3872, 0, 0.4842]]}}, "values": {"formation_energy_eV_per_atom": -1.383, "energy_above_hull_meV_per_atom": 6, "band_gap_eV": 1.97, "gap_is_direct": false, "least_direct_gap_eV": 2.33, "density_g_per_cm3": 3.67, "volume_Å3_per_atom": 23.52, "magnetic_order": "ferromagnetic", "kind_of_order_is_decided_in_this_method": false, "net_moment_μB_per_formula_unit": 11.0, "dimensions_of_bonding": 3, "is_polar": false, "nearest_neighbours_Å": {"Co–O": 1.71, "Rb–O": 2.78}, "neighbours": {"Rb1": "4 O (1 at 2.78, 2 at 2.89 and 1 at 2.91 Å) [RbO₄, with angles of 94, 97, 115 and 160°]", "Rb2 and Rb4": "5 O at 2.85 to 2.96 Å", "Rb3": "5 O at 2.85 to 3.07 Å", "Co1": "2 O at 1.71 Å (180° apart)", "Co2": "3 O (1 at 1.76, 1 at 1.77 and 1 at 1.78 Å) [CoO₃ trigonal plane]", "O1": "1 Co at 1.71 Å and 4 Rb (1 at 2.78, 2 at 2.92 and 1 at 2.93 Å)", "O2, O3 and O4": "1 Co at 1.76 to 1.78 Å and 5 Rb at 2.85 to 3.07 Å"}, "shortest_distances_of_other_pairs_Å": {"Rb–Co": 3.33, "Rb–Rb": 3.75}, "lowest_mixture_of_other_formulas": [{"formula": "Rb3CoO3", "space_group": "C2/m", "share_of_atoms": 0.737, "formation_energy_eV_per_atom": -1.411, "structure_is_by_analogy": true}, {"formula": "Rb2CoO2", "space_group": "P2_1/c", "share_of_atoms": 0.263, "formation_energy_eV_per_atom": -1.324, "structure_is_by_analogy": true}], "energy_above_that_mixture_meV_per_atom": 6}, "notes_on_the_results": {"notes": ["Another state ties with parallel spins, which are shown by convention.", "The relaxed crystal is itself among the listed phases, one from Alexandria.", "The magnetic order is undecided, since the lowest states are too close to rank with confidence.", "Occupations of the d shells' natural orbitals, out of 1 for each spin, with U = 2.3 eV on Co: Co1, majority 1.00 × 4, 0.86 and minority 0.99, 0.76, 0.29, 0.28, 0.00; Co2, majority 1.00 × 2, 0.99 × 2, 0.96 and minority 0.92, 0.38 × 2, 0.23, 0.22.", "The electrons with a U may settle in several states, and this is the lowest that a search found in this cell.", "The band gap runs from the top of the valence bands at Γ in the majority spin to the bottom of the conduction bands at Γ in the other. The least direct gap within one spin lies at Γ."]}, "run_times": {"relaxation_and_ground_state": ["The learned potential PET-OMat, first guess at the structure, which DFT may not use (19 atoms): 12 s on 4 vCPUs (AMD EPYC).", "r²SCAN+U single point, 9 runs (19 atoms): from 17 s (15 k-points, spin-polarised, light settings) to 43 s (24 k-points, spin-polarised) on 4 vCPUs (Intel Xeon), summing to 4.4 min.", "r²SCAN+U single point, 20 runs (spin-polarised): from 6 s (19 atoms, 36 k-points, light settings) to 6.7 min (38 atoms, 60 k-points) on 16 vCPUs, summing to 13 min.", "r²SCAN+U search for the lowest filling of the orbitals, 2 runs (19 atoms, 9 k-points, spin-polarised, light settings): 31 to 67 s each on 4 vCPUs (Intel Xeon).", "r²SCAN+U relaxation (19 atoms, 24 k-points, spin-polarised, 5 steps): 24 s on 16 vCPUs (Intel Xeon).", "r²SCAN+U single point with band energies, 2 runs (19 atoms, 120 k-points, spin-polarised): 29 s (bands at 75 k-points) and 31 s (bands at 30 k-points) on 16 vCPUs.", "Together these used 4.3 vCPU-hours."]}}